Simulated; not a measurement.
{"formula": "K4SrSi3O9", "space_group": "Ama2", "property": "spin–orbit splittings at the band edges", "method": {"name": "r²SCAN with spin–orbit coupling", "program": "dft", "known_error": "In our tests on 11 semiconductors with no atom heavier than tellurium, r²SCAN's split-off energies were typically 5% under the measured ones (in Carrier and Wei, arXiv:cond-mat/0403409), while its gaps are usually too narrow, and its spin splittings have had only one test against measurement (Sakano et al., arXiv:1205.3005)."}, "notes": ["The bands, and so the gap, were made self-consistent with spin–orbit coupling, with no atom moved.", "Coordinates of k are in the reciprocal axes of the conventional cell.", "The remaining notes are on the crystal's structure and ground state.", "The gap in r²SCAN is typically 20 to 30% too narrow, by our tests."], "values": {"r²SCAN_gap_without_the_coupling_eV": 4.94, "r²SCAN_gap_with_the_coupling_eV": 4.94, "valence_top_at": "near k = (0, 0.67, 0)", "conduction_bottom_at": "Γ", "valence_spin_splitting_meV": 1, "conduction_spin_splitting_meV": 0, "conduction_spin_splitting_coefficient_α_eV_Å": "under 0.05"}, "structure": {"cell": {"a": 10.999, "b": 7.945, "c": 11.919}, "sites": [["K", "4a", 0, 0, 0], ["K", "4a", 0, 0, 0.4441], ["K", "4b", 0.25, 0.0539, 0.6566], ["K", "4b", 0.25, 0.2234, 0.9491], ["Sr", "4b", 0.25, 0.4901, 0.7099], ["Si", "4b", 0.25, 0.2758, 0.4089], ["Si", "8c", 0.0311, 0.3057, 0.2305], ["O", "4a", 0, 0, 0.6847], ["O", "4b", 0.25, 0.074, 0.4192], ["O", "4b", 0.25, 0.378, 0.524], ["O", "8c", 0.0903, 0.2802, 0.778], ["O", "8c", 0.1027, 0.2134, 0.1314], ["O", "8c", 0.1289, 0.3385, 0.3362]], "relaxed_in": "r²SCAN", "starting_structure": "a calculated one from the Materials Project"}, "ground_state": {"method": "r²SCAN", "program": "dft", "energy_above_hull_meV_per_atom": 0, "magnetic_order": "none"}, "notes_on_the_results": {"notes": ["Without the coupling, neither edge is a threefold level that lies clear of the other bands, so no split-off energy is given.", "Spins at the valence edge: the band's two branches lie 1.3 meV apart. The edge is a valley away from the k-points at which time reversal makes them meet, so it has no linear coefficient.", "Spins at the conduction edge: the band's two branches lie within 1 meV of each other. Near Γ they have no splitting that is linear in k, or one with a coefficient under 0.05 eV Å."]}, "run_times": {"this_property": ["r²SCAN+SOC single point with band energies (34 atoms, 24 k-points, with a search for the band edges over many further k-points): 3.7 min on 16 vCPUs (AMD EPYC)."]}}